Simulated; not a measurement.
{"formula": "BaCuBe2F8", "space_group": "C2/m", "property": "magnetic ordering temperature, exchange couplings and magnons", "method": {"name": "r²SCAN+U (U = 3 eV on Cu) fit to collinear orders' energies, with a classical Monte Carlo", "program": "The DFT code and UppASD 6.0.2", "known_error": "Our tests had too few crystals with such spins to give its error."}, "notes": ["These values belong to the calculated collinear order, which may well not be the real one, and another order would have others.", "The couplings are from the energies of collinear orders, with the relaxed crystal held. 10 runs were made, in cells of up to 24 atoms. The k-meshes have 30 to 45 points.", "The Curie–Weiss temperature is much rougher than an ordering temperature, and can have the wrong sign where couplings compete.", "With the same couplings, quantum spins S would have mean-field and Curie–Weiss temperatures (S + 1)/S times as large as these classical ones.", "With a U the couplings and magnons may still be too strong. Classical spins order too low, which can hide that in the temperature.", "The remaining notes are on the crystal's structure and ground state.", "In our tests on five chlorides and bromides, the gap in r²SCAN with a U was up to 1.5 eV too narrow. We have tested no fluoride, whose gap may be several eV too narrow.", "r²SCAN+U can choose the wrong magnetic order, or give one to a crystal that really has none."], "caution": "Some of these results are doubtful; see the notes after them.", "structure": {"cell": {"a": 7.885, "b": 5.318, "c": 7.68, "beta": 97.52}, "sites": [["Ba", "2a", 0, 0, 0], ["Cu", "2c", 0, 0, 0.5], ["Be", "4i", 0.3788, 0, 0.7124], ["F", "4i", 0.2375, 0, 0.5546], ["F", "4i", 0.3158, 0, 0.8975], ["F", "8j", 0.0106, 0.2603, 0.2956]], "relaxed_in": "r²SCAN+U (U = 3 eV on Cu)", "starting_structure": "a calculated one from the Alexandria database"}, "values": {"curie_temperature_K": null}, "ground_state": {"method": "r²SCAN+U", "program": "dft", "energy_above_hull_meV_per_atom": 37, "magnetic_order": "ferromagnetic", "kind_of_order_is_decided_in_this_method": false}, "notes_on_the_results": {"notes": ["Without a U, this fit gave KCuF₃ five times its measured temperature, so with spins on Cu none of the figures below is given as a value.", "They are fitted to E = −Σ J e·e over pairs of unit vectors, so a positive J favours parallel spins. There are 5 couplings, out to 9.3 Å, which take in those of longer bonds. The fit has no separate term for 2 bonds within that reach, the shortest at 7.89 Å, so their couplings are either missing or taken in by others. They have as many terms as there are energies, so nothing tests the fit. The spins are Cu 1.0 μB, by the orders' net moments.", "The chief couplings in meV, each with the first atom's number of such neighbours: Cu–Cu +0.02 (4 at 4.76 Å), −0.04 (2 at 5.32 Å), 0.00 (2 at 7.68 Å), 0.00 (4 at 8.58 Å), 0.00 (4 at 9.34 Å).", "All of one atom's couplings add up to: Cu −0.01 meV.", "Cooled in UppASD, the model ends in a spiral or canted state, 0.05 meV per spin below this order. In that state the Cu–Cu pairs at 4.76 Å that are parallel in this order have a mean cosine of +0.22, and the Cu–Cu pairs at 5.32 Å that are parallel in this order have a mean cosine of −0.90.", "In a classical Monte Carlo (UppASD) the cooled state orders at 0.09 K, against 0.36 K in mean field. That state isn't the collinear order that was calculated. In one direction its order has next to no stiffness, since its layers or chains are hardly coupled or since couplings cancel, and a lone layer or chain of such spins never quite orders. So the Monte Carlo's figure is only an estimate: the temperature at which the order spreads across the finite sample that was simulated, or across one of its layers. Whether and where the real crystal orders would depend on its anisotropy and on quantum fluctuations, which are left out. The Curie–Weiss temperature is −0.04 K for these classical spins.", "The remaining notes are on the crystal's structure and ground state.", "The magnetic order is undecided, since the lowest states are too close to rank with confidence.", "The gap depends on the order: in r²SCAN+U and on the same k-points, another state, with opposed spins and no net moment, has a gap that is 0.12 eV wider."]}, "run_times": {"this_property": ["r²SCAN+U single point, 6 runs (24 atoms, spin-polarised): from 5 s to 18 s (both of those: 32 k-points) on 16 vCPUs, summing to 76 s.", "r²SCAN+U single point, 4 runs (24 atoms, spin-polarised): from 42 s (30 k-points) to 50 s (32 k-points) on 4 vCPUs (Intel Xeon), summing to 3.0 min.", "UppASD, classical Heisenberg Monte Carlo temperature scan with the model's ground state (1 spin and 8 couplings per cell, supercells of some thousands of spins): 16 s on 16 vCPUs (AMD EPYC).", "Together these used 37 vCPU-minutes."]}}